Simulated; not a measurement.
{"formula": "CuMg2InS4", "space_group": "I-42m", "property": "point defect", "of": {"defect": "Ni on Mg's site"}, "method": {"name": "HSE06 supercell at one k-point, with the atoms held where r²SCAN left them after a search in PBEsol, and corrected for its size", "program": "VASP 6.6.1, with our DFT code for the band gap and the permittivities, and pydefect 0.10.1 for the correction", "known_error": "Twelve levels of V to Ni in five semiconductors, none an oxide or halide, lay 0.2 eV too near the valence band on average and up to 0.75."}, "notes": ["Charges from +2 to −2 were calculated, in a supercell of 48 atoms whose images lie 10.5 Å apart. There, at one mean-value k-point, away from Γ, VASP relaxed 23 defect structures with PBEsol, and then, with r²SCAN, the best at each charge that the defect held. A relaxation stops, often at its first step in the second functional, once it is predicted to gain under 4 meV more in the first or 8 meV in the second, and that gain is counted. One that runs out of steps may have up to 50 meV left. The size correction (after Kumagai and Oba) uses a static permittivity of 7.9 to 8.0 by axis.", "VASP then ran HSE06 on five of the defect's structures and on the perfect cell, with the atoms held. Those are the states that were stable in r²SCAN or might become so, with any other spin that lay lowest in PBEsol but that neither of the two could hold, and the hybrid hasn't tested any other charge. The valence-band top is the perfect cell's highest level, moved by r²SCAN's step from its k-point to the true top, and the gap of 2.4 eV is HSE06's by our DFT code.", "An electron that might trap itself beside it wasn't sought. Only the nearest neighbours are listed, so longer bonds may be left out.", "The remaining notes are on the crystal's structure and ground state.", "r²SCAN puts Cu's and Ag's filled d levels too high, so such a compound's gap is typically 0.6 to 1.1 eV too narrow, and can close."], "caution": "Some of these results are doubtful; see the notes after them.", "values": {"host_band_gap_eV": 2.4, "stable_charges": [0, -1], "further_charges_may_be_stable": true, "transition_levels": [{"charges": "0/-1", "above_valence_band_eV": 1.99, "below_conduction_band_eV": 0.41}]}, "structure": {"cell": {"a": 5.609, "c": 11.159}, "sites": [["Cu", "2a", 0, 0, 0], ["Mg", "4d", 0, 0.5, 0.25], ["In", "2b", 0, 0, 0.5], ["S", "8i", 0.2385, 0.2385, 0.1223]], "relaxed_in": "r²SCAN", "starting_structure": "a calculated one, made by putting other elements into a structure from the Materials Project or the Crystallography Open Database and relaxing it with the learned potential PET-OMat"}, "ground_state": {"method": "r²SCAN", "program": "our DFT code", "energy_above_hull_meV_per_atom": 28, "magnetic_order": "none"}, "notes_on_the_results": {"notes": ["As the Fermi level rises through the gap, the defect's charge goes from 0 to −1. (0/−1) lies 1.99 eV above the valence-band top and 0.41 eV below the conduction-band bottom. No positive state was found to be stable in the gap (though the crossing (+1/0) lies only 0.06 eV inside the valence band).", "Counting from the valence-band top, the study from r²SCAN's energies, in the same gap, has (+1/0) at 0.63 eV; (0/−1) at 2.07 eV.", "At a charge of 0, with two unpaired electrons and 86% of the atoms' spin on one Ni, it has 4 S at 2.31 Å, where Mg had 4 S at 2.44 Å. At a charge of −1, with one unpaired electron and 95% of the atoms' spin on one Ni, it has 4 S at 2.30 Å, where Mg had 4 S at 2.44 Å.", "At a charge of +2 the run of a structure that isn't among the stable ones in r²SCAN didn't finish soundly, and is left out.", "Where Ni has a partly filled d or f shell, its levels are less sure, since its structures and spins come from semilocal functionals, and a hybrid too can misplace such a shell. At a charge of +2 a state with two unpaired electrons lay lowest in PBEsol, but had some of its charge in a band. So the one that was kept, with no unpaired electrons, may be an excited state, and that charge more stable than it seems.", "HSE06 often makes so wide a gap too narrow, by a few tenths of an eV or, in the widest, by over 2 eV, so levels may lie further from one edge or both than is given, and one just inside the true gap may be missed."]}, "run_times": {"this_property": ["Our DFT code, r²SCAN single point (8 atoms, 75 k-points): 8 s on 4 vCPUs (AMD EPYC).", "Our DFT code, HSE06 single point (8 atoms, 75 k-points): 22 s on 16 vCPUs (AMD EPYC).", "Our DFT code, r²SCAN single point with band energies (8 atoms, 5×5×5 k-mesh, bands at 4 k-points): 8 s on 4 vCPUs (AMD EPYC).", "Our DFT code, r²SCAN DFPT Γ-point phonons, permittivity and Born charges with their ground state (8 atoms, 5×5×5 k-mesh, further k-points of its own for the field's response): 29 s on 16 vCPUs (AMD EPYC).", "pydefect, finite-size charge corrections, 26 runs: 2 to 3 s each on 4 vCPUs, summing to 70 s.", "Its runs, timed or not, include those on the perfect crystal, and the semilocal search for the defect's structures."]}}